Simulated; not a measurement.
{"formula": "Y2Ag5F12", "space_group": "C2/m", "property": "Bader charges", "method": {"name": "r²SCAN, with Bader's analysis of the density", "program": "our DFT code", "known_error": "In our tests on over 100 crystals, our DFT code's and VASP's mean charges of an element differed by 0.01 e in the median, and by about 0.3 e at most, in perchlorates, where our DFT code's match a calculation with all the electrons."}, "notes": ["Sites are numbered by element in the order of the structure's list, and are given only where an element's atoms differ by 0.05 e or more.", "A Bader charge is not an oxidation state: in a salt it's usually smaller, and in an alloy it also counts how the atoms share the space.", "Our own script averages the atoms' charges, and gives any maximum of the density on a bond between two like atoms of a non-metal or metalloid to those atoms.", "The remaining notes are on the crystal's structure and ground state.", "r²SCAN can choose the wrong magnetic order, or give one to a crystal that really has none."], "caution": "The crystal's structure or ground state is in some doubt; see the notes after the results.", "values": {"mean_charges_e": {"Ag": 0.86, "Y": 2.39, "F": -0.76}, "charges_of_unlike_sites_e": {"Ag1": 1.1, "Ag2": 0.83, "Ag3": 0.78, "F1": -0.8, "F2": -0.81, "F3": -0.69, "F4": -0.78}, "mean_basin_volumes_Å3": {"Ag": 18.3, "Y": 12.7, "F": 15.2}}, "structure": {"cell": {"a": 10.252, "b": 6.998, "c": 8.342, "beta": 89.07}, "sites": [["Ag", "2a", 0, 0, 0], ["Ag", "4i", 0.2629, 0, 0.8428], ["Ag", "4i", 0.2975, 0, 0.1685], ["Y", "4h", 0, 0.2449, 0.5], ["F", "4i", 0.105, 0, 0.3979], ["F", "4i", 0.4021, 0, 0.6023], ["F", "8j", 0.126, 0.2191, 0.0837], ["F", "8j", 0.1352, 0.2292, 0.6928]], "relaxed_in": "r²SCAN", "starting_structure": "a calculated one from the Alexandria database"}, "ground_state": {"method": "r²SCAN", "program": "our DFT code", "energy_above_hull_meV_per_atom": 125, "magnetic_order": "antiferromagnetic"}, "notes_on_the_results": {"notes": ["The remaining notes are on the crystal's structure and ground state.", "Without a U, the gap in r²SCAN of a compound with moments on an open d shell can be several times too narrow."]}, "run_times": {"this_property": ["Our DFT code, r²SCAN single point with Bader charges (38 atoms, 72 k-points, spin-polarised): 74 s on 16 vCPUs (AMD EPYC)."]}}